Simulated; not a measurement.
{"formula": "MgInTe2", "space_group": "R-3m", "property": "plasma frequency and Fermi velocity", "method": {"name": "r²SCAN+rVV10", "program": "The DFT code and BoltzTraP2 26.3.1", "known_error": "In our tests on 28 metals, its plasma frequencies missed the measured ones by 13% in the median and were mostly too high, most of all in the magnets Fe and FeSn, at 1.7 and 2.6 times the measured."}, "notes": ["BoltzTraP2 interpolated the bands from 213 irreducible k-points. The sums over the Fermi surface are at 300 K, without spin–orbit coupling. The plasma frequency is Drude's, unscreened. All electrons are taken to have one mean free path λ, which isn't calculated. Correlations that make electrons heavier are left out."], "values": {"plasma_frequency_eV": 3.95, "rms_fermi_velocity_1e5_m_per_s": 8.12, "resistivity_times_mean_free_path_1e-16_ohm_m2": 25.9, "lowest_plasma_frequency_eV": 3.88, "highest_plasma_frequency_eV": 4.09, "resistivity_times_mean_free_path_along_best_axis_1e-16_ohm_m2": 24.0, "resistivity_times_mean_free_path_along_worst_axis_1e-16_ohm_m2": 26.9}, "structure": {"cell": {"a": 4.269, "c": 21.287}, "sites": [["Mg", "3a", 0, 0, 0], ["In", "3b", 0, 0, 0.5], ["Te", "6c", 0, 0, 0.2552]], "relaxed_in": "r²SCAN+rVV10", "starting_structure": "a calculated one from the Alexandria database"}, "ground_state": {"method": "r²SCAN+rVV10", "program": "dft", "energy_above_hull_meV_per_atom": 76, "magnetic_order": "none"}, "notes_on_the_results": {"notes": ["The plasma frequency is 3.88 eV in the ab plane and 4.09 along c, with a root mean square of 3.95. On their own k-mesh, these sums have 0.25 states per eV and atom at the Fermi level.", "The resistivity times λ is 26.9 × 10⁻¹⁶ Ω m² in the ab plane and 24.0 along c, with a harmonic mean of 25.9."]}, "run_times": {"this_property": ["r²SCAN+rVV10 single point with band energies, 2 runs (4 atoms, 500 k-points): 12 s (bands at 98 k-points) and 14 s (bands at 213 k-points) on 4 vCPUs (AMD EPYC).", "r²SCAN+rVV10 single point with band energies (4 atoms, 500 k-points, bands at 320 k-points): 6 s on 16 vCPUs (Intel Xeon).", "BoltzTraP2, band interpolation and Boltzmann transport, 2 runs (4 atoms, 1 band): 5 s (98 irreducible k-points) and 5 s (213 irreducible k-points) on 4 vCPUs (Intel Xeon).", "Together these used 4.0 vCPU-minutes."]}}